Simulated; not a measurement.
{"fragment": "CH2N", "formula": "CH2N", "face": "W(110)", "about": "Part of a network of reactions for the thermal atomic layer deposition of W on itself. The slab was cut from the crystal at rev-vdW-DF2's lattice (a = 3.172 Å), and is 6.7 Å thick, with its lowest 50% of atoms held. In rev-vdW-DF2's tests of this slab with Cl, CO and an adatom, a finer k-mesh than the energies' moved an energy of adsorption by up to 0.04 eV (2.1%), a wider cell (where the site was the same) by 0.010 eV (0.5%), and more held layers by 0.02 eV (0.8%), where the percentages are of those energies' mean size.", "method": "Plane-wave PAW DFT. rev-vdW-DF2 made the structures and vibrations, from starts that learned potentials proposed, and r²SCAN+rVV10, optB88-vdW and RPBE are single points on those structures. optB88-vdW is close kin to rev-vdW-DF2, so their agreement shows little, and RPBE has no dispersion, so it binds large fragments too weakly. A star marks what is adsorbed. Each fragment is alone in its cell on a clean face, where a film that grows is crowded and rough. Energies are electronic, with no zero-point energy unless they say so. The slab is W64, with its lowest 32 atoms held, in a cell of 1.14 nm² by 22.5 Å, with a dipole correction. Its k-mesh is 3×3 for structures and 3×3 for energies, which are extrapolated from a Gaussian smearing of 0.2 eV. Each energy had a search for lower electronic states. rev-vdW-DF2's also tested for a magnet, and the other methods have spin only where it found one. Free molecules and solids were relaxed in rev-vdW-DF2 too, in cells and meshes of their own, and each method has one cutoff for them and the slab. Atoms count as bonded within 1.22 times the sum of their covalent radii plus 0.1 Å, and hollows of different stacking aren't told apart. Wavenumbers are with the slab held still, so by the reduced mass the stretch of a bond to one of its atoms is too low, by up to about half where that atom is much the lighter.", "search": "The learned potential PET-MAD relaxed 40 starts, which were made by docking it at random sites. It then tried 16 changes to the lowest. Another learned potential relaxed 96 more starts. DFT relaxed 4 of the proposed structures.", "known_errors": ["Against 9 binding energies of H, O and small molecules on Ru, Rh and Ir, derived from measurements, the mean absolute error was 0.33 eV (29% of the mean size) in rev-vdW-DF2, 0.49 (43%) in r²SCAN+rVV10, 0.33 (29%) in optB88-vdW and 0.29 (25%) in RPBE. In rev-vdW-DF2, all of them were too strong. RPBE's error is mostly that of NH₃ and two alkanes, which it binds too weakly or not at all. In rev-vdW-DF2, 7 differences between them of over 0.2 eV (0.61 on average) were 25% off, and 100% had the right sign. So rev-vdW-DF2 missed our pass mark (0.2 eV and 25%, with differences under 50% off and 85% right in sign). Trends between faces are barely tested. No measured case had a halogen, a precursor or a large ligand, or was on Mo or a compound.", "A random 75 early fragments were searched again, about three times as hard and from another seed. In rev-vdW-DF2 that found a state over 0.1 eV lower (3% of a mean formation energy) in 6 of them, by at most 0.8 eV. The larger ones among them had had about 50 to 65 starts on PET-MAD, where later ones have 112."], "formation_energy_eV": {"reaction": "CH4(g) + NH3(g) → CH2N* + 2.5 H2(g)", "rev-vdW-DF2": -0.29, "r²SCAN+rVV10": -0.25, "optB88-vdW": -0.3, "RPBE": 0.49, "range": "0.79 eV, 238% of their mean size (0.05 eV without RPBE)", "signs": "differ, but only by RPBE's"}, "in_rev-vdW-DF2": {"bonded": "C to 1 W; N to 3 W", "bonds_to_the_slab_Å": {"C1–W(s)": [2.25], "N4–W(s)": [2.06, 2.06, 2.22]}, "own_bonds_Å": {"C1–H2": 1.1, "C1–H3": 1.1, "C1–N4": 1.4}, "bader_charge_e": -1.08, "bader_charges_e": {"C1": 0.15, "H2": 0.04, "H3": 0.03, "N4": -1.3}, "work_function_eV": {"clean": 5.02, "with_it": 4.83}, "d_band_centre_of_the_bonded_atoms_when_clean_eV": 0.0, "largest_move_of_a_slab_atom_Å": 0.11, "wavenumbers_cm-1": "153 274 407 413 467 630 862 1096 1166 1422 2970 3053", "poses_and_their_eV_above_it_on_the_structures_mesh": [["C to 1 W; N to 3 W", 0.0], ["C to 2 W; N to 3 W", 0.05], ["C to 1 W; N to 3 W", 0.16]], "structure_Å": "C1 0.00 0.00 2.22; H2 -0.91 -0.05 2.82; H3 0.91 -0.29 2.75; N4 0.11 1.08 1.34; W(s) -0.25 -0.73 0.10; W(s) -1.26 1.92 0.05; W(s) 1.54 1.83 0.07"}, "run_times": ["a search for a fragment's poses with the learned potential PET-MAD (68 atoms): 195 s on 16 vCPUs (Intel Xeon).", "relaxations with a learned potential, and not DFT (68 atoms): 10 s on one shared H100.", "rev-vdW-DF2 relaxation of a slab, 5 runs (64 to 68 atoms): 78 to 210 s each on 16 vCPUs (AMD EPYC, Intel Xeon).", "rev-vdW-DF2 single point on a slab, with a search for lower electronic states, 4 runs (64 to 68 atoms): 35 to 557 s each on 16 vCPUs (AMD EPYC, Intel Xeon).", "r²SCAN+rVV10 single point on a slab, with a search for lower electronic states, 2 runs (64 to 68 atoms): 177 to 196 s each on 16 vCPUs (AMD EPYC, Intel Xeon).", "optB88-vdW single point on a slab, with a search for lower electronic states, 2 runs (64 to 68 atoms): 54 to 75 s each on 16 vCPUs (AMD EPYC).", "RPBE single point on a slab, with a search for lower electronic states, 2 runs (64 to 68 atoms): 36 to 47 s each on 16 vCPUs (AMD EPYC).", "rev-vdW-DF2 force constants of an adsorbate by finite differences in the DFT code (68 atoms): 720 s on 16 vCPUs (AMD EPYC)."]}